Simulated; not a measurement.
{"formula": "CeHf3O8", "space_group": "P-1", "property": "quasiparticle band gap", "method": {"name": "G₀W₀ from r²SCAN with the DFT code's correction for the incomplete basis, without phonons or spin–orbit coupling, but for the values that name the coupling", "program": "The DFT code, with the basis correction from", "known_error": "In our tests on 2 compounds of Ce, G₀W₀ from r²SCAN with the basis correction and the self-energy's diagonal alone was 0.5 eV (382%) wider than the one measured band gap, of 0.13 eV. It lay 0.07 eV below one measured optical gap (2%), which an exciton can lower. Spin–orbit coupling was included in those tests."}, "notes": ["For the gap with spin–orbit coupling, each band edge is moved as the coupling moves it in r²SCAN.", "Excitons absorb light below this gap: by some tens of meV in a covalent semiconductor, by up to several tenths of an eV in an oxide, and by 1 to 4 eV where molecular ions or separate groups, such as NO₂⁻ or VO₄³⁻, hold them.", "Coordinates of k are in the reciprocal axes of the conventional cell."], "values": {"band_gap_eV": 4.11, "gap_type": "direct, or nearly so", "valence_top_at": "near k = (0.42, −0.12, 0.06)", "conduction_bottom_at": "near k = (0.42, −0.12, 0.06)", "least_direct_gap_eV": 4.11, "numerical_error_eV": 0.26, "quasiparticle_weight_at_valence_top": 0.75, "quasiparticle_weight_at_conduction_bottom": 0.59, "gap_between_the_same_states_in_r²SCAN_eV": 2.41, "gap_between_the_same_states_with_bare_exchange_eV": 20.8, "band_gap_with_spin_orbit_eV": 4.01, "least_direct_gap_with_spin_orbit_eV": 4.01}, "structure": {"cell": {"a": 5.239, "b": 5.429, "c": 10.404, "alpha": 89.47, "beta": 88.98, "gamma": 82.34}, "sites": [["Ce", "2i", 0.2369, 0.2131, 0.2633], ["Hf", "2i", 0.2225, 0.7101, 0.4822], ["Hf", "2i", 0.2289, 0.2222, 0.7698], ["Hf", "2i", 0.2333, 0.7095, 0.9865], ["O", "2i", 0.0119, 0.4838, 0.1216], ["O", "2i", 0.0455, 0.9601, 0.1212], ["O", "2i", 0.0505, 0.465, 0.6238], ["O", "2i", 0.065, 0.9808, 0.6203], ["O", "2i", 0.4281, 0.9067, 0.8629], ["O", "2i", 0.4434, 0.8539, 0.3464], ["O", "2i", 0.4483, 0.3687, 0.4094], ["O", "2i", 0.4683, 0.3985, 0.8906]], "relaxed_in": "r²SCAN", "starting_structure": "an ordered model of a disordered alloy, made by putting other elements into a structure from the Materials Project or the Crystallography Open Database and relaxing it with the learned potential PET-OMat"}, "ground_state": {"method": "r²SCAN", "program": "dft", "energy_above_hull_meV_per_atom": 62, "band_gap_eV": 2.39, "band_gap_with_spin_orbit_eV": 2.3, "magnetic_order": "none"}, "notes_on_the_results": {"notes": ["Other k-points, in another valley or along a flat band, lie so near an edge in energy that whether the gap is direct is too close to tell. Taken at face value, the valence band is 0.04 eV lower at the zone-boundary point k = (0, 0.5, 0) than at a point near k = (0.42, −0.12, 0.06), and the conduction band is about as high at the zone-boundary point k = (0.5, 0, 0.5) as at a point near k = (0.42, −0.12, 0.06).", "On 18 k-points, with the screening and the empty bands cut off at 100 eV, G₀W₀'s gap is an unconverged 4.77 eV between the final edge states. Extrapolating the mesh, from 8 and 18 points, changes that by −0.01 eV. The DFT code's own correction for the incomplete basis, taken from two further runs on that finer mesh, one without it and one with it and with the program's own choice of bands and screening cutoff, changes it by −0.65 eV. An edge lies between the mesh's points, where the correction is interpolated. The numerical error is about ±0.26 eV, mostly from the basis. The basis's share of that error isn't measured for this crystal, but is taken as 40% of the correction, and at least 0.25 eV.", "With a quasiparticle's weight this low, the one-step correction is unreliable.", "The compact f levels of Ce converge very slowly with the basis in GW, so where they form a band edge, the gap rests on the DFT code's correction for that basis, and may be off by a few tenths of an eV.", "An empty f level of Ce may form the conduction bottom.", "As is usual, this G₀W₀ takes only the self-energy's diagonal, and linearises the quasiparticle equation. The weights Z are from the runs without the basis correction.", "The DFT code gives the quasiparticle levels and their correction for the basis, and our own scripts extrapolate them in k-points and interpolate them onto a denser mesh of k-points."]}, "run_times": {"this_property": ["G₀W₀@r²SCAN quasiparticle energies with their ground state, 2 runs (24 atoms, 804 bands, 100 eV screening cutoff): 30 s (8 k-points) and 74 s (18 k-points) on 16 vCPUs (AMD EPYC).", "r²SCAN single point with band energies, 2 runs (24 atoms, 40 k-points): 12 s (bands at 10 k-points) and 12 s (bands at 3 k-points) on 16 vCPUs (AMD EPYC).", "G₀W₀@r²SCAN quasiparticle energies without the basis correction, with their ground state (24 atoms, 18 k-points, 804 bands, 100 eV screening cutoff): 76 s on 16 vCPUs (Intel Xeon).", "G₀W₀@r²SCAN quasiparticle energies with the basis correction, with their ground state (24 atoms, 18 k-points, 625 bands, 101 eV screening cutoff): 74 s on 16 vCPUs (Intel Xeon).", "r²SCAN+SOC single point with band energies (24 atoms, 40 k-points, with a search for the band edges over many further k-points): 31 min on 16 vCPUs (AMD EPYC).", "Together these used 9.4 vCPU-hours."]}}